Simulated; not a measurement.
{"formula": "NpO2(SO4)", "space_group": "P2_1/c", "property": "magnetic ground state among collinear orders", "method": {"name": "r²SCAN+U (U = 1 eV on Np)", "program": "dft", "known_error": "Our tests don't give its error for the magnetic order of a compound of Np or Pu, and it can choose the wrong order, or give one to a crystal that really has none."}, "notes": ["The moments are spins alone, and a site's is that within a sphere whose radius is about 0.4 of its atom's shortest bond.", "A label such as O1 counts that element's sites, in the structure's order.", "The values with spin–orbit coupling rest on a further run, with no atom moved and the spins started along c. All the others leave it out. A small change in an actinide's spin doesn't show that the coupling matters little.", "The moments on neptunium are the spins alone, without the orbital moment, which opposes the spin and is usually as large or larger. The real moments on neptunium, and their order, may be quite different, or they may vanish.", "With spin–orbit coupling a gap in r²SCAN+U is usually too narrow, so it needn't be nearer the real one than the gap without."], "caution": "Some of these results are doubtful; see the notes after them.", "structure": {"cell": {"a": 6.756, "b": 5.84, "c": 12.817, "beta": 102.58}, "sites": [["Np", "4e", 0.1859, 0.2326, 0.337], ["S", "4e", 0.2788, 0.5408, 0.1044], ["O", "4e", 0.107, 0.5323, 0.7739], ["O", "4e", 0.1097, 0.7056, 0.0953], ["O", "4e", 0.2575, 0.4932, 0.398], ["O", "4e", 0.2463, 0.1571, 0.6702], ["O", "4e", 0.2885, 0.0405, 0.4969], ["O", "4e", 0.4698, 0.656, 0.1531]], "relaxed_in": "r²SCAN+U (U = 1 eV on Np)", "starting_structure": "a guess, made by putting other elements into another crystal's structure, and relaxing or resizing it with learned potentials"}, "values": {"magnetic_order": "ferromagnetic", "kind_of_order_is_decided_in_this_method": false, "net_moment_μB_per_formula_unit": 1.0, "magnetisation_T": 0.094, "site_moments_μB": {"Np": 0.78, "O1": -0.04, "O3": -0.04}, "with_spin_orbit": {"sizes_of_spin_moments_μB": {"Np": 0.7}, "net_spin_moment_μB_per_formula_unit": 0.91}, "without_it_on_the_same_k_points": {"sizes_of_spin_moments_μB": {"Np": 0.78}, "net_spin_moment_μB_per_formula_unit": 1.0}, "list_of_orders": [{"order": "spins opposed in none of the Np–Np pairs at 4.17 Å, all at 5.93 Å and 1/3 at 5.97 Å", "energy_meV_per_magnetic_atom": 0.0}, {"order": "spins opposed in none of the Np–Np pairs at 4.17 Å, all at 5.93 Å and 2/3 at 5.97 Å", "energy_meV_per_magnetic_atom": 0.0}, {"order": "parallel spins", "energy_meV_per_magnetic_atom": 0}, {"order": "spins opposed in none of the Np–Np pairs at 4.17 Å, none at 5.93 Å and all at 5.97 Å", "energy_meV_per_magnetic_atom": 0.0}, {"order": "spins opposed in all of the Np–Np pairs at 4.17 Å, all at 5.93 Å and all at 5.97 Å", "energy_meV_per_magnetic_atom": 0.3}]}, "ground_state": {"method": "r²SCAN+U", "program": "dft", "energy_above_hull_meV_per_atom": 0}, "notes_on_the_results": {"notes": ["By their coarse meshes of k-points, the list's energies can be several meV off.", "The lowest orders that were compared lie within 1 meV per magnetic atom of each other, so in this method the crystal would order only below about 10 K, if at all, unless other pairs of spins couple more strongly.", "The magnetic order is undecided, since the lowest states are too close to rank with confidence. One of them has opposed spins and no net moment, and the values are for another.", "This is the lowest state found from 14 collinear starts. The list's distances and energies, per Np, are from rougher runs with fewer k-points, on the structure relaxed from parallel spins. With the full k-points, and relaxed only where that promised a gain, the best other state lies within 0.1 meV per Np of it. The gap depends on the order: in r²SCAN+U and on the same k-points, another state, with opposed spins and no net moment, has a gap that is 0.07 eV wider. The list leaves out further states, from +0.1 up.", "The electrons with a U may settle in several states, and this is the lowest that a search found in this cell."]}}